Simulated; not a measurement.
{"material": "amorphous SiO₂/largely crystalline HfO₂ with an oxide layer of 75% Sr and 25% In", "family": "dipole layers between amorphous silica and largely crystalline hafnia", "design": {"dopant": "Sr", "codopant": "In", "share": 25}, "added_cations_1e14_per_cm2": {"In": 1.81, "Sr": 5.44}, "method": "Learned potentials made this structure. NEP89 quenched the two films, and PET-MAD relaxed them, and then, with every mass set to 25 u, melted the middle of the stack at 5000 K, held it at 3200 K for 4.5 ps, cooled it to 1400 K in 9 ps and then to 100 K, and relaxed it. r²SCAN at 500 eV (PAW, Γ point, dipole correction) then relaxed it for up to 12 steps, towards 0.12 eV/Å. Atoms tagged 0 stayed where the potentials put them, and those tagged 2 moved as one body. The undoped stacks' and crystalline oxides' values were calculated beforehand in the DFT code, with the same PAW files. A threshold shift is the vacuum step of a blank, which is the same stack with a layer of HfO₂, less this stack's.", "check_against_measurements": "This method missed its check: for six elements, differences between mean shifts were 0.32 V off, where 0.25 was allowed and predicting no change gives 0.44. That supports a large change's direction, and not its size. The other quantities are unchecked. No measured shift was compared for In. Measured with Sr alone, in other stacks: the most negative of five caps of unknown dose (Kirsch et al., Applied Physics Letters, 2008), whose shifts were 0.25 to 0.6 V in size (Sivasubramani et al., VLSI Symposium 2007).", "limits": "There is no silicon channel, gate metal or fixed charge, and the layer was put at the interface by hand. The potentials have no explicit long-range electrostatics. PET-MAD's energies favour large dipoles more than r²SCAN's do, so it probably exaggerates differences between layers. The slab's free faces can set its gap. The melt's height is fixed by an assumed volume for each oxide, which the added thickness mostly repeats.", "note": "This is one small glass. Its step scatters from glass to glass by 0.6 to 1.2 V, depending on the layer, so only the mean of many is a prediction. A state's shares are as the DFT code divides it among the atoms, and another division would give other shares.", "zero_of_the_shifts": "The blank only adds HfO₂ to HfO₂, which should shift nothing, yet its vacuum step lies 0.26 ± 0.05 V from that of the stack with no layer, for an unknown cause. So the zero of these shifts is unsure by about that much, and those from the blank were mostly more negative than the measured ones.", "threshold_shift_of_all_cells_V": {"mean": -1.067, "standard_error": 0.08, "cells": 127, "mean_from_the_stack_with_no_layer": -0.805}, "r2SCAN": {"vacuum_step_hafnia_less_silica_eV": -0.848, "slab_gap_eV": 4.12, "highest_filled_state_shares": {"Si": 0.0, "O": 0.96, "Hf": 0.04, "Sr": 0.0, "In": 0.0}, "lowest_empty_state_shares": {"Si": 0.08, "O": 0.6, "Hf": 0.03, "Sr": 0.12, "In": 0.17}, "threshold_shift_V": -1.004, "largest_force_left_eV_per_angstrom": 0.04, "dopants": {"In": {"effective_coordination_number": 3.97, "oxygen_bond_angstrom": 2.035, "share_of_its_oxygens_on_Si": 0.88, "share_of_its_oxygens_on_Hf": 0.12}, "Sr": {"effective_coordination_number": 5.08, "oxygen_bond_angstrom": 2.515, "share_of_its_oxygens_on_Si": 0.71, "share_of_its_oxygens_on_Hf": 0.46}}, "Si_O_Si_bridges": 39, "oxygens_on_one_Si": 18, "O_O_bonds": 0}, "structure_from_the_learned_potentials": {"cell_angstrom": [10.5, 10.5, 29.0], "elements": "Si Si Si O O O O O Si O O O O O O O O O Si O Si O O O Si O O O O O Si O Si O O Si Si O Si Si Si O O O Si O O O Si O O Si O Si Si O O O O O O O O Si O O O Si Si O Si Si Hf O O Hf Hf O Hf O O O O O O Hf O Hf O Hf Hf O O Hf Hf O O O O Hf O O Hf O O O O Hf Hf Hf O Hf O O O O O Hf O O O O O Hf O Hf Hf O Hf O O O Hf O Hf O O O O O Hf O O O O O O Sr Sr O Sr O O O Sr Sr Sr In O O In", "tags": "10100011001001011011010010101011010110001111011001101101000110010101100012212221222112122222121212221112112111221111212111212122111122222121112111111111111111111", "positions_angstrom": [[6.145, 9.295, 10.662], [5.356, 6.507, 5.849], [5.526, 1.558, 9.162], [4.18, 5.397, 5.688], [1.628, 4.806, 5.616], [1.114, 8.47, 7.783], [4.887, 2.431, 10.368], [6.274, 4.361, 11.492], [8.049, 5.33, 6.06], [6.78, 2.412, 8.513], [1.158, 1.206, 13.074], [6.089, 2.103, 5.996], [2.906, 4.525, 7.912], [3.792, 2.132, 14.759], [0.042, 10.028, 5.984], [10.436, 4.325, 11.96], [8.208, 4.499, 14.938], [6.75, 5.894, 5.255], [2.884, 5.558, 9.169], [7.572, 8.839, 11.142], [1.043, 8.726, 6.19], [5.464, 8.13, 9.752], [2.514, 9.02, 5.631], [9.442, 9.755, 8.317], [0.726, 0.923, 9.587], [4.476, 9.098, 7.535], [6.119, 0.198, 9.794], [7.927, 3.803, 6.569], [3.798, 3.551, 12.392], [8.487, 1.21, 6.766], [0.133, 5.553, 10.948], [2.117, 1.524, 9.93], [0.017, 8.71, 8.94], [10.431, 6.945, 11.697], [3.513, 2.834, 5.975], [4.008, 3.621, 14.002], [10.161, 1.075, 12.486], [0.571, 7.324, 5.53], [4.574, 1.642, 6.348], [4.758, 7.742, 8.369], [5.528, 1.99, 14.848], [9.564, 10.158, 13.026], [10.402, 8.392, 16.343], [5.625, 3.55, 14.312], [0.358, 5.767, 5.969], [3.284, 4.823, 14.742], [0.752, 9.732, 9.973], [5.62, 6.753, 7.431], [9.351, 6.058, 8.495], [1.497, 5.606, 10.031], [9.373, 5.102, 9.813], [4.083, 9.208, 5.954], [4.027, 5.016, 10.186], [5.176, 9.813, 13.568], [9.804, 0.37, 7.188], [9.629, 7.448, 9.271], [4.896, 7.964, 5.229], [0.142, 5.61, 7.59], [4.504, 1.344, 7.953], [10.074, 1.331, 10.779], [5.133, 9.615, 11.918], [0.369, 1.413, 7.892], [4.37, 0.25, 5.53], [7.924, 5.194, 16.356], [9.456, 5.36, 5.234], [6.102, 8.782, 14.346], [3.315, 7.041, 8.535], [4.827, 3.943, 11.095], [9.961, 7.176, 15.347], [8.207, 6.273, 7.381], [3.06, 4.377, 6.288], [7.349, 2.369, 6.977], [6.416, 7.474, 18.477], [9.913, 5.191, 23.714], [6.416, 7.998, 23.77], [8.181, 10.254, 19.505], [1.167, 9.149, 23.339], [9.915, 10.44, 23.716], [8.164, 3.898, 23.343], [7.873, 4.024, 17.552], [1.165, 7.679, 21.948], [1.163, 5.154, 21.756], [2.914, 5.191, 23.71], [2.932, 3.755, 20.02], [1.127, 6.441, 18.05], [2.915, 1.315, 22.24], [1.798, 3.974, 17.775], [8.167, 9.148, 23.343], [6.412, 2.748, 23.771], [6.414, 1.312, 22.245], [1.164, 3.899, 23.338], [8.162, 2.427, 21.957], [6.534, 3.684, 19.767], [2.916, 6.565, 22.24], [8.247, 4.784, 19.718], [4.673, 10.404, 21.758], [8.17, 6.413, 18.65], [2.916, 8.001, 23.766], [4.67, 5.155, 21.758], [4.665, 3.898, 23.34], [4.671, 3.502, 18.047], [4.72, 6.195, 18.203], [1.118, 10.497, 19.631], [8.166, 7.678, 21.954], [2.925, 6.325, 20.042], [6.441, 9.026, 19.855], [8.164, 5.151, 21.76], [3.116, 7.432, 18.254], [9.793, 7.501, 18.26], [3.024, 2.405, 18.53], [4.668, 7.679, 21.952], [9.913, 1.312, 22.243], [10.095, 6.379, 20.13], [10.006, 3.875, 19.486], [6.741, 6.297, 16.485], [0.707, 3.533, 15.457], [8.164, 10.402, 21.76], [6.355, 2.227, 18.238], [6.414, 5.189, 23.717], [1.483, 1.082, 17.896], [4.593, 1.016, 18.163], [8.014, 8.78, 17.869], [1.163, 10.404, 21.756], [1.772, 5.221, 16.087], [9.918, 8.0, 23.766], [4.665, 10.098, 19.569], [4.669, 9.149, 23.341], [1.163, 2.428, 21.949], [1.208, 5.024, 19.628], [6.405, 1.029, 19.996], [8.084, 1.063, 17.999], [2.902, 6.952, 16.323], [6.416, 6.562, 22.244], [4.666, 2.429, 21.951], [9.914, 6.563, 22.242], [6.415, 10.439, 23.719], [2.916, 10.441, 23.709], [9.142, 2.207, 13.084], [2.913, 2.751, 23.764], [4.768, 8.698, 17.974], [4.743, 4.837, 19.678], [2.916, 1.076, 20.139], [9.915, 2.75, 23.768], [9.891, 1.026, 20.116], [6.282, 6.265, 20.168], [3.638, 9.849, 13.996], [9.334, 6.139, 16.524], [1.95, 0.401, 15.212], [7.937, 9.797, 15.572], [0.593, 6.201, 14.732], [4.931, 6.785, 15.076], [10.116, 9.153, 19.325], [6.302, 1.693, 16.181], [2.672, 9.126, 19.346], [3.202, 0.996, 11.841], [8.247, 3.192, 10.971], [10.015, 2.598, 17.49], [9.934, 3.971, 13.935], [8.859, 7.704, 14.312], [5.86, 0.842, 13.742], [9.104, 8.306, 12.33]]}, "structure_after_r2SCAN": {"cell_angstrom": [10.5, 10.5, 29.0], "elements": "Si Si Si O O O O O Si O O O O O O O O O Si O Si O O O Si O O O O O Si O Si O O Si Si O Si Si Si O O O Si O O O Si O O Si O Si Si O O O O O O O O Si O O O Si Si O Si Si Hf O O Hf Hf O Hf O O O O O O Hf O Hf O Hf Hf O O Hf Hf O O O O Hf O O Hf O O O O Hf Hf Hf O Hf O O O O O Hf O O O O O Hf O Hf Hf O Hf O O O Hf O Hf O O O O O Hf O O O O O O Sr Sr O Sr O O O Sr Sr Sr In O O In", "tags": "10100011001001011011010010101011010110001111011001101101000110010101100012212221222112122222121212221112112111221111212111212122111122222121112111111111111111111", "positions_angstrom": [[6.277, 9.272, 10.54], [5.356, 6.507, 5.849], [5.561, 1.518, 9.132], [4.18, 5.397, 5.688], [1.628, 4.806, 5.616], [1.114, 8.47, 7.783], [4.949, 2.364, 10.363], [6.327, 4.415, 11.31], [8.049, 5.33, 6.06], [6.78, 2.412, 8.513], [1.281, 1.016, 13.109], [6.089, 2.103, 5.996], [2.906, 4.525, 7.912], [4.356, 2.207, 14.846], [0.042, 10.028, 5.984], [10.681, 4.235, 11.781], [8.706, 4.964, 14.619], [6.75, 5.894, 5.255], [2.899, 5.562, 9.154], [7.718, 8.778, 10.924], [1.043, 8.726, 6.19], [5.482, 8.1, 9.742], [2.514, 9.02, 5.631], [9.442, 9.755, 8.317], [0.79, 0.916, 9.572], [4.476, 9.098, 7.535], [6.214, 0.144, 9.64], [7.927, 3.803, 6.569], [3.988, 3.459, 12.395], [8.487, 1.21, 6.766], [0.175, 5.54, 10.869], [2.233, 1.407, 9.875], [0.017, 8.71, 8.94], [10.36, 6.838, 11.722], [3.513, 2.834, 5.975], [4.452, 3.615, 13.944], [10.296, 1.105, 12.476], [0.571, 7.324, 5.53], [4.574, 1.642, 6.348], [4.758, 7.742, 8.369], [6.071, 2.054, 14.68], [9.449, 10.287, 12.867], [11.243, 8.697, 16.084], [6.107, 3.564, 14.006], [0.358, 5.767, 5.969], [3.889, 4.912, 14.647], [0.731, 9.718, 9.993], [5.62, 6.753, 7.431], [9.351, 6.058, 8.495], [1.503, 5.718, 9.949], [9.384, 5.078, 9.79], [4.083, 9.208, 5.954], [3.979, 4.952, 10.195], [5.553, 9.847, 13.456], [9.804, 0.37, 7.188], [9.653, 7.435, 9.274], [4.896, 7.964, 5.229], [0.142, 5.61, 7.59], [4.504, 1.344, 7.953], [10.208, 1.406, 10.781], [5.356, 9.675, 11.824], [0.369, 1.413, 7.892], [4.37, 0.25, 5.53], [8.734, 5.526, 16.124], [9.456, 5.36, 5.234], [6.557, 8.789, 14.097], [3.315, 7.041, 8.535], [4.882, 3.902, 11.026], [10.719, 7.505, 15.083], [8.207, 6.273, 7.381], [3.06, 4.377, 6.288], [7.349, 2.369, 6.977], [7.27, 7.694, 18.22], [10.779, 5.389, 23.409], [7.282, 8.196, 23.464], [9.022, 10.467, 19.214], [2.033, 9.347, 23.033], [10.781, 10.639, 23.41], [9.03, 4.096, 23.038], [8.732, 4.299, 17.239], [2.031, 7.877, 21.643], [2.029, 5.353, 21.451], [3.78, 5.389, 23.404], [3.771, 3.937, 19.692], [1.965, 6.66, 17.745], [3.781, 1.513, 21.934], [2.569, 4.169, 17.479], [9.033, 9.346, 23.037], [7.278, 2.946, 23.465], [7.28, 1.51, 21.94], [2.03, 4.097, 23.032], [9.028, 2.626, 21.651], [7.361, 3.873, 19.446], [3.782, 6.763, 21.934], [9.055, 4.983, 19.423], [5.539, 10.602, 21.452], [9.041, 6.64, 18.407], [3.782, 8.199, 23.46], [5.536, 5.353, 21.453], [5.531, 4.097, 23.035], [5.496, 3.703, 17.719], [5.577, 6.379, 17.889], [1.974, 10.697, 19.352], [9.031, 7.876, 21.648], [3.784, 6.512, 19.728], [7.288, 9.247, 19.6], [9.03, 5.35, 21.454], [3.988, 7.623, 17.937], [10.646, 7.732, 18.027], [3.842, 2.613, 18.175], [5.533, 7.877, 21.646], [10.778, 1.511, 21.937], [11.001, 6.62, 19.834], [10.828, 4.105, 19.226], [7.602, 6.666, 16.313], [1.201, 3.932, 15.253], [9.03, 10.601, 21.455], [7.158, 2.409, 17.947], [7.28, 5.387, 23.412], [2.292, 1.248, 17.593], [5.432, 1.205, 17.87], [8.869, 9.004, 17.624], [2.029, 10.602, 21.45], [2.367, 5.551, 15.844], [10.784, 8.198, 23.46], [5.499, 10.303, 19.284], [5.534, 9.347, 23.035], [2.029, 2.626, 21.643], [2.052, 5.219, 19.329], [7.244, 1.238, 19.7], [8.886, 1.269, 17.684], [3.731, 7.161, 16.025], [7.282, 6.76, 21.938], [5.531, 2.628, 21.645], [10.78, 6.762, 21.936], [7.281, 10.637, 23.413], [3.782, 10.64, 23.403], [9.402, 2.304, 13.142], [3.779, 2.949, 23.458], [5.628, 8.907, 17.714], [5.569, 5.03, 19.368], [3.768, 1.284, 19.82], [10.781, 2.948, 23.462], [10.744, 1.253, 19.797], [7.138, 6.438, 19.868], [4.051, 9.956, 13.952], [10.209, 6.375, 16.248], [2.299, 0.063, 15.265], [8.364, 10.05, 15.32], [1.399, 6.659, 14.413], [5.776, 6.61, 14.831], [10.959, 9.371, 19.079], [7.059, 1.861, 15.889], [3.494, 9.326, 19.002], [3.311, 0.913, 11.832], [8.318, 3.198, 11.05], [10.828, 2.764, 17.276], [10.35, 4.063, 13.78], [9.448, 7.988, 14.26], [6.296, 0.849, 13.615], [9.182, 8.376, 12.239]]}, "run_times": ["melt and quench of 2 cells with the learned potential PET-MAD, 64 runs (161 atoms): 3,834 to 8,552 s each on 4 vCPUs (AMD EPYC).", "r²SCAN relaxation, 128 runs (161 atoms): 103 to 1,333 s each on 16 vCPUs (AMD EPYC, Intel Xeon).", "HSE06 single point, 4 runs (161 atoms): 414 to 574 s each on 16 vCPUs (AMD EPYC)."]}